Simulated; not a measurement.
{"formula": "LaAc(BO3)2", "space_group": "C2/c", "property": "effective masses", "method": {"name": "r²SCAN without spin–orbit coupling or phonons, as the bare bands' conductivity masses, averaged over each edge's carriers at 300 K", "program": "The DFT code and BoltzTraP2 26.3.1", "known_error": "In our tests against HSE06 with spin–orbit coupling, r²SCAN's mean masses were 8% off for the electrons of 12 semiconductors and 13% off for the holes of nine, which were mostly too light."}, "notes": ["A carrier's mass is the harmonic mean over directions.", "The distance to the next band is the least at one k-point, among the states within 0.1 eV of the edge.", "A density-of-states mass gives the effective density of states at 300 K, and can lie under the conductivity mass where a band isn't parabolic.", "Coordinates of k are in the reciprocal axes of the conventional cell.", "The remaining notes are on the crystal's structure and ground state.", "The gap in r²SCAN is typically 20 to 30% too narrow, by our tests."], "structure": {"cell": {"a": 8.592, "b": 9.926, "c": 6.813, "beta": 110.66}, "sites": [["La", "4e", 0, 0.0992, 0.25], ["Ac", "4e", 0, 0.6516, 0.25], ["B", "8f", 0.2431, 0.3862, 0.2138], ["O", "8f", 0.1026, 0.1189, 0.6294], ["O", "8f", 0.1572, 0.269, 0.1445], ["O", "8f", 0.1879, 0.4941, 0.6114]], "relaxed_in": "r²SCAN", "starting_structure": "a calculated one from the Alexandria database"}, "values": {"electron_mass_mₑ": 1.2, "electron_masses_by_direction_mₑ": {"at 9° from c": 1.4, "across that direction": 1.1}, "electron_density_of_states_mass_mₑ": 0.89, "effective_density_of_conduction_states_at_300_K_per_cm3": 2.1e+19, "conduction_bottom_at": "Γ", "distance_to_the_next_conduction_band_eV": 0.01, "hole_mass_mₑ": 2.4, "hole_masses_by_direction_mₑ": {"along [101]": 1.5, "along b": 2.1, "at 15° from [10−1]": 9.5}, "hole_density_of_states_mass_mₑ": 3.1, "effective_density_of_valence_states_at_300_K_per_cm3": 1.3e+20, "valence_top_at": "zone-boundary point k = (0, 1, 0)", "distance_to_the_next_valence_band_eV": 0.45}, "ground_state": {"method": "r²SCAN", "program": "dft", "energy_above_hull_meV_per_atom": 31, "magnetic_order": "none"}, "run_times": {"this_property": ["r²SCAN single point with band energies, 5 runs (20 atoms, 45 k-points): from 9 s (bands at 63 k-points) to 76 s (bands at 320 k-points) on 16 vCPUs, summing to 3.3 min.", "BoltzTraP2, band interpolation and Boltzmann transport (20 atoms, 8 bands, 573 irreducible k-points): 6 s on 4 vCPUs (AMD EPYC).", "Together these used 53 vCPU-minutes."]}}